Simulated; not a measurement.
{"formula": "C10H16BrCuN4Se2", "space_group": "C2/c", "property": "orbital make-up of the electronic states", "method": {"name": "r²SCAN+rVV10, with Löwdin's projections of the states", "program": "our DFT code", "known_error": "In our tests on 61 crystals, our DFT code and VASP agreed within 0.05 eV on a centre and 1 point on a share nine times in ten, but another choice of orbitals often changes a share by 10 to 60% of itself, and typically moves a centre by 0.1 eV, or by 0.3 for an early metal's d and 0.7 for a metal's p."}, "notes": ["Our DFT code projects the states on free atoms' orbitals, made orthogonal by Löwdin's method, and our own script averages over energy, so counts and shares are approximate.", "A shell's centre is the mean energy of the middle 80% of its filled states, over all its element's atoms, and its marks are the means around their 10% and 90% points. Its count includes its share of the bonds, so a formally empty shell has one too.", "Energies are from the valence-band top, and states are counted down to −12 eV. A shell may have gaps between its marks, so its centre is a mean and needn't be a level. Weight in a distant band can pull a mark far out, and the centre too.", "The shares of the highest filled and the lowest empty state are means over any states that are degenerate with them. Those within 0.3 eV can differ, since a flatter band nearby can outweigh that state.", "The rest of the states lies in shells that aren't named, such as most elements' outer s, or in no orbital, as between the atoms. Most metals' empty p shells aren't projected on, so their neighbours' counts and shares take in part of that weight.", "These states are calculated without spin–orbit coupling, which would split Br 4p and Se 4p.", "The remaining notes are on the crystal's structure and ground state.", "r²SCAN binds monovalent Cu in halides too weakly against divalent Cu and the metal, by 0.3 to 0.5 eV for each Cu atom in our tests against measurement. So it makes the real CuCl, CuBr and CuI unstable, and halides with less Cu too stable.", "r²SCAN+rVV10 puts Cu's and Ag's filled d levels too high, so such a compound's gap is typically 0.6 to 1.1 eV too narrow, and can close."], "caution": "Some of these results are doubtful; see the notes after them.", "values": {"filled_shells": {"N 2p": {"electrons_per_atom": 2.9, "centre_eV": -6.93, "lower_mark_eV": -11.2, "upper_mark_eV": -2.8}, "H 1s": {"electrons_per_atom": 0.6, "centre_eV": -6.8, "lower_mark_eV": -10.0, "upper_mark_eV": -4.7}, "Cu 3d": {"electrons_per_atom": 9.8, "centre_eV": -0.86, "lower_mark_eV": -2.4, "upper_mark_eV": -0.1}, "C 2p": {"electrons_per_atom": 2.8, "centre_eV": -6.44, "lower_mark_eV": -10.0, "upper_mark_eV": -2.6}, "Se 4p": {"electrons_per_atom": 4.4, "centre_eV": -2.39, "lower_mark_eV": -5.6, "upper_mark_eV": -0.2}, "Br 4p": {"electrons_per_atom": 5.7, "centre_eV": -2.14, "lower_mark_eV": -3.2, "upper_mark_eV": -0.5}}, "shares_within_0.3_eV_of_the_valence_band_top_percent": {"Cu 3d": 53, "Se 4p": 25, "Br 4p": 10, "C 2p": 5, "N 2p": 3, "H 1s": 1, "the rest": 3}, "shares_within_0.3_eV_of_the_conduction_band_bottom_percent": {"C 2p": 45, "N 2p": 26, "H 1s": 7, "Se 4p": 4, "Br 4p": 1, "Cu 3d": 1, "the rest": 16}, "shares_of_the_highest_filled_state_percent": {"Cu 3d": 50, "Se 4p": 22, "Br 4p": 12, "C 2p": 7, "N 2p": 4, "H 1s": 1, "the rest": 4}, "shares_of_the_lowest_empty_state_percent": {"C 2p": 41, "N 2p": 25, "H 1s": 7, "Se 4p": 3, "Br 4p": 2, "Cu 3d": 1, "the rest": 21}}, "structure": {"cell": {"a": 9.991, "b": 10.302, "c": 14.516, "beta": 99.72}, "sites": [["N", "8f", 0.0068, 0.0947, 0.1379], ["N", "8f", 0.2069, 0.0686, 0.4168], ["H", "8f", -0.0032, 0.3008, 0.3379], ["H", "8f", 0.0868, 0.4554, 0.5822], ["H", "8f", 0.1367, 0.46, 0.4693], ["H", "8f", 0.165, -0.0081, 0.219], ["H", "8f", 0.1951, 0.0388, 0.1067], ["H", "8f", 0.1733, 0.4063, 0.0471], ["H", "8f", 0.2001, 0.1576, 0.1953], ["H", "8f", 0.2715, 0.2658, 0.4054], ["Cu", "4e", 0, 0.7607, 0.25], ["C", "8f", 0.0533, 0.2148, 0.3626], ["C", "8f", 0.0874, 0.0044, 0.395], ["C", "8f", 0.1505, 0.069, 0.1667], ["C", "8f", 0.1638, 0.5116, 0.0426], ["C", "8f", 0.1874, 0.1986, 0.3961], ["Se", "8f", 0.0598, 0.1744, 0.9038], ["Br", "4e", 0, 0.5277, 0.25]], "relaxed_in": "r²SCAN+rVV10", "starting_structure": "a measured one from the Crystallography Open Database"}, "ground_state": {"method": "r²SCAN+rVV10", "program": "our DFT code", "energy_above_hull_meV_per_atom": 188, "magnetic_order": "none"}, "notes_on_the_results": {"notes": ["What a shell has below the lowest energy that is counted, as in the 2s bands of N, O and F, is left out, so its count can be short. That limit may run through a band here, so the marks and centres of N 2p may depend on it.", "The remaining notes are on the crystal's structure and ground state.", "Its volume ends 5% smaller than in the measured structure from which it began. The calculation leaves out thermal and zero-point expansion."]}, "run_times": {"this_property": ["Our DFT code, r²SCAN+rVV10 single point with density of states (68 atoms, 48 k-points, 256-point k-mesh for the density of states): 2.2 min on 16 vCPUs (Intel Xeon)."]}}